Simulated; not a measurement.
{"material": "amorphous Zr₉₁Y₉ oxide", "nominal_atomic_percent": {"O": 66.16, "Y": 3.05, "Zr": 30.8}, "how_its_cells_were_made": "The learned potential PET-MAD-S 1.6 cooled 6 melts of about 100 atoms (starting temperature 3700 to 4200 K) at 80 to 92 K/ps, with its pressure corrected to DFT's, to 45% of their starting temperature, and then to 300 K in a few ps. VASP, in r²SCAN+rVV10 without spin, then relaxed each glass's atoms and volume at 0 K. Springs kept the hot anions from pairing. So fast a quench leaves more disorder than a real glass has, and the composition may really crystallise or unmix.", "cell": "Number 6 of 6. One cell's values scatter about the glass's.", "atoms_in_the_cell": {"O": 65, "Y": 2, "Zr": 31}, "structure": {"method": "A learned potential's quench, last relaxed in r²SCAN+rVV10 by our DFT code.", "cubic_cell_side_angstrom": 10.499, "positions_angstrom": {"O": [[5.21, 3.58, 3.86], [2.05, 1.69, 5.91], [10.38, 4.06, 3.26], [4.75, 9.61, 8.15], [5.62, 3.63, 6.39], [8.28, 5.37, 0.19], [2.69, 9.52, 4.5], [7.29, 7.64, 0.44], [7.8, 10.3, 8.94], [0.23, 4.18, 5.79], [6.17, 4.76, 1.69], [6.93, 6.42, 5.79], [10.41, 5.32, 1.09], [0.03, 6.63, 6.09], [10.28, 0.47, 8.3], [3.96, 8.65, 2.42], [10.13, 9.35, 6.34], [9.84, 7.81, 8.55], [8.8, 7.64, 4.91], [8.99, 5.39, 7.93], [4.43, 5.81, 5.38], [6.79, 6.92, 8.39], [2.34, 3.96, 4.35], [2.77, 0.03, 1.15], [10.44, 6.74, 3.26], [7.7, 2.19, 2.66], [5.92, 7.22, 3.43], [5.25, 1.69, 9.79], [0.22, 9.29, 2.99], [5.92, 10.36, 2.81], [6.72, 1.09, 6.59], [3.7, 5.71, 2.79], [5.01, 8.8, 5.4], [2.24, 8.71, 9.74], [2.06, 6.95, 1.21], [4.98, 7.49, 10.41], [4.16, 1.64, 7.43], [5.53, 9.96, 0.2], [8.13, 0.15, 0.99], [9.59, 1.84, 5.83], [0.25, 0.1, 0.5], [2.91, 3.9, 7.18], [1.47, 5.99, 8.87], [7.66, 2.6, 0.14], [7.94, 4.09, 5.1], [10.18, 7.82, 0.46], [2.03, 6.79, 4.45], [4.19, 5.0, 0.03], [8.23, 2.19, 8.18], [7.91, 8.6, 2.71], [2.47, 1.9, 9.9], [10.33, 1.51, 2.94], [2.25, 1.57, 3.19], [2.06, 8.36, 6.67], [3.94, 6.47, 8.0], [8.04, 10.47, 4.62], [2.37, 0.13, 8.0], [2.19, 3.76, 1.55], [4.61, 1.94, 1.9], [8.15, 5.48, 2.96], [0.3, 3.29, 8.43], [6.15, 4.39, 8.74], [4.5, 1.11, 4.86], [7.44, 8.94, 6.84], [10.17, 2.63, 0.56]], "Y": [[2.12, 5.87, 6.62], [6.75, 1.99, 4.63]], "Zr": [[8.79, 3.76, 1.52], [0.73, 2.49, 4.5], [5.54, 5.65, 7.16], [3.15, 6.65, 9.92], [1.56, 5.42, 2.6], [3.69, 10.23, 6.35], [9.17, 1.13, 9.96], [8.6, 0.3, 6.9], [6.04, 2.39, 8.07], [6.42, 8.85, 8.98], [5.92, 8.58, 1.69], [3.88, 7.51, 4.14], [8.68, 7.26, 6.99], [3.78, 0.22, 3.07], [6.38, 1.34, 1.07], [6.24, 5.72, 10.32], [9.02, 0.05, 2.79], [1.3, 8.89, 1.13], [9.53, 5.4, 4.58], [7.02, 8.62, 4.74], [1.97, 2.28, 7.96], [0.88, 9.19, 8.08], [8.88, 7.02, 1.73], [1.45, 1.8, 1.29], [3.75, 3.06, 5.47], [3.73, 0.25, 9.68], [10.15, 6.0, 9.62], [9.34, 3.51, 7.15], [4.24, 4.01, 1.87], [0.59, 8.29, 4.82], [6.33, 5.24, 4.05]]}}, "density": {"method": "The volume that VASP's r²SCAN+rVV10 gave after the learned potential's quench.", "known_error": "It was 4% from the measured density (root mean square) in 45 oxide glasses and dense films.", "g_per_cm3": 5.8}, "thermal_conductivity": {"method": "Calculated by the harmonic theory of Allen and Feldman, in r²SCAN+rVV10 without spin, by our plane-wave PAW DFT code. That relaxed the cell's atoms again at its volume, to 0.003 eV/Å, and found its force constants by perturbation theory, at 500 eV and Γ. They were interpolated to 4×4×4 wavevectors, with the long-ranged forces of the Born charges. A mode's diffusivity sums its couplings to the others by the heat flux, and we gave that sum's delta function a Gaussian's standard deviation of 1.2 meV, which is four spacings of the lower half of the modes. The modes have Bose–Einstein statistics, and the structure is frozen at every temperature. Anharmonicity, the long free paths of sound waves, any electrons' heat and a film's interfaces are left out.", "known_error": "It usually reads low, and it failed its check on films. For about 55 bulk oxide glasses at room temperature, it gave a median 0.8 of the measured value, and 0.65 to 1.1 for eight in ten. About a quarter of those were measured as diffusivities, which we multiplied by our own heat capacities. For 19 oxide and nitride films the median was 0.8 too, but that range was 0.5 to 1.6, and it predicted the changes between one laboratory's films no better than assuming none. In–Zn and In–Ga–Zn oxides read 0.45 to 0.75, and no oxide of Hf or Zr could be checked. Other temperatures are nearly unchecked, and the cold values can be much lower still, as Si₃N₄'s was at 100 K.", "cautions": ["Some of these results are doubtful; see the notes after them."], "at_300_k_w_per_m_k": 1.12, "along_x_y_and_z_at_300_k_w_per_m_k": [1.17, 1.07, 1.14], "by_temperature_w_per_m_k": {"100 K": 0.527, "150 K": 0.761, "200 K": 0.928, "250 K": 1.04, "300 K": 1.12, "400 K": 1.22, "500 K": 1.27, "600 K": 1.3}, "notes_on_the_results": {"cautions": ["In this cell, the Bragg reflections are near or over our limit for a glass, so there may be some crystalline order."]}}, "dielectric_response": {"method": "Perturbation theory in r²SCAN+rVV10 by our DFT code, on a shifted 2×2×2 mesh, with the ions' part from the harmonic modes at Γ. One soft mode can dominate that part in a cell.", "known_error": "These weren't themselves checked against measurements. In 356 oxide cells both constants were a median 2% above those of a method in VASP, whose static constant erred by about 25% against measured oxides. That one was 1.6 to 1.8 times too high for five of nine films with much La or Zr, and only 0.4 to 0.6 of the four highest measured constants, those of Nb₂O₅, SrTa₂O₆, LaLuO₃ and a bismuth borate.", "electronic_dielectric_constant": 4.96, "static_dielectric_constant": 29.3, "mean_born_charges_e": {"O": -2.61, "Y": 4.08, "Zr": 5.2}}, "run_times": ["r²SCAN+rVV10 relaxation, perturbation theory with a field and Allen–Feldman sums in our DFT code (98 atoms): 556 s on 16 vCPUs (AMD EPYC)."]}